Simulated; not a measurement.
{"formula": "BaGa2As2", "space_group": "P2_1/c", "property": "point defect", "of": {"defect": "Si on As's site", "site": ["As", "4e", 0.2351, 0.6805, 0.0488]}, "method": {"name": "r²SCAN+rVV10 supercell at one k-point, searched from several starting structures in PBEsol, corrected for its size, and set against HSE06's band edges", "program": "VASP 6.6.1, with our DFT code for the band edges and the permittivity, and pydefect 0.10.1 for the correction", "known_error": "Twenty-four acceptors' levels were 0.26 eV from measured ones on average, and mostly too deep; formation energies were 0.5 eV off for Schottky and Frenkel pairs, nearly all in halides, and a like calculation of neutral oxygen vacancies was 0.8 eV off."}, "notes": ["Only the nearest neighbours are listed, so longer bonds may be left out.", "The remaining notes are on the crystal's structure and ground state.", "The gap in r²SCAN+rVV10 is typically 20 to 30% too narrow, by our tests."], "caution": "Some of these results are doubtful; see the notes after them.", "values": {"host_band_gap_eV": 1.73, "stable_charges": [0, -1], "further_charges_may_be_stable": true, "transition_levels": [{"charges": "0/-1", "above_valence_band_eV": null, "below_conduction_band_eV": null}], "formation_energy_with_fermi_level_at_valence_band_top_eV": {"0": null, "-1": 1.41}, "formation_energy_with_fermi_level_in_mid_gap_eV": 0.54, "growth_for_these_energies": {"favours_the_defect": "most", "chemical_potentials_from_elements_at_0_K_eV": {"Si": 0.0, "As": -0.88}, "in_equilibrium_with": ["elemental Si", "solid BaGa₄ from the Materials Project", "solid Ba₇Ga₄As₉ from the Materials Project"]}}, "structure": {"cell": {"a": 7.475, "b": 9.888, "c": 7.627, "beta": 115.39}, "sites": [["Ba", "4e", 0.0867, 0.1009, 0.2808], ["Ga", "4e", 0.4378, 0.0137, 0.7593], ["Ga", "4e", 0.4446, 0.7101, 0.8691], ["As", "4e", 0.2351, 0.6805, 0.0488], ["As", "4e", 0.2881, 0.1106, 0.9695]], "relaxed_in": "r²SCAN+rVV10", "starting_structure": "a measured one from the Crystallography Open Database"}, "ground_state": {"method": "r²SCAN+rVV10", "program": "our DFT code", "energy_above_hull_meV_per_atom": 0, "magnetic_order": "none"}, "notes_on_the_results": {"notes": ["Charges from +1 to −1 were calculated, in a supercell of 60 atoms whose images lie 9.9 Å apart. There, at one mean-value k-point, away from Γ, VASP relaxed nine defect structures with PBEsol, and then, with r²SCAN+rVV10, the best at each charge that the defect held. A relaxation stops, often at its first step in the second functional, once it is predicted to gain under 4 meV more in the first or 8 meV in the second, and that gain is counted. One that runs out of steps may have up to 50 meV left. The size correction (after Kumagai and Oba) uses a static permittivity of 18 to 21 by axis. Of two sites it is on the one that is lowest at a charge of −1, by 0.07 eV in PBEsol. Its other charges were started only there, and on another site its levels may differ.", "Aligned by the mean electrostatic potential, HSE06's valence-band top lies 0.13 eV below r²SCAN+rVV10's, and its conduction-band bottom 0.15 eV above r²SCAN+rVV10's, whose gap is 1.45 eV with the supercell's settings. Unless it is said below, a deep level stays put while those edges move, so its depth changes by that edge's shift.", "The level (0/−1) isn't settled: at a charge of 0, the search for a trapped hole found only one that is spread over many atoms, whose depth this method can't give. It isn't known whether the defect can turn positive.", "At a charge of −1, it has 3 Ga at 2.44 to 2.47 Å, where As had 3 Ga at 2.50 to 2.54 Å.", "These further numbers aren't settled. A state at a charge of 0 isn't counted, since a carrier might trap itself more deeply. If it is counted, then by r²SCAN+rVV10's own states, at +1, 0 and −1, (0/−1) lies 0.22 eV above the valence-band top. A carrier in a wide orbital is counted from its band edge there, and moves with it from r²SCAN to HSE06. The energy of so spread a hole depends on the cell. At its one k-point, the perfect crystal's highest filled level lies 0.12 eV below the valence-band top.", "These numbers aren't settled, and are only for information. With the Fermi level at the valence-band top, the formation energy came out at 1.39 eV or less at a charge of 0. A bound isn't a run's energy, but that of the next charge with a weakly bound carrier added.", "With the Fermi level less than 0.33 eV below the conduction-band bottom its energy is below zero, so it would form until it had pushed the Fermi level back.", "The remaining notes are on the crystal's structure and ground state.", "Learned potentials relaxed some other structures of this formula and put them higher, and DFT didn't calculate them, so one may still be lower."]}, "run_times": {"this_property": ["Our DFT code, r²SCAN single point, 2 runs (20 atoms): 14 s (3×3×3 k-mesh) and 37 s (90 k-points) on 4 vCPUs.", "Our DFT code, r²SCAN single point with band energies, 4 runs (20 atoms): from 20 s (3×3×3 k-mesh, bands at 26 k-points) to 63 s (3×3×3 k-mesh, bands at 44 k-points) on 4 vCPUs, summing to 2.4 min.", "Our DFT code, r²SCAN single point with band energies, 2 runs (20 atoms, 3×3×3 k-mesh): 9 s (bands at 17 k-points) and 13 s (bands at 44 k-points) on 16 vCPUs (AMD EPYC).", "Our DFT code, HSE06 single point with band energies (20 atoms, 3×3×3 k-mesh, bands at 4 k-points): 3.0 min on 32 vCPUs (AMD EPYC).", "Our DFT code, r²SCAN DFPT Γ-point phonons, permittivity and Born charges with their ground state (20 atoms, 45 k-points, 144-point k-mesh for the density and further k-points of its own for the field's response): 14 s on one H100 GPU.", "pydefect, finite-size charge corrections, 9 runs: 2 to 3 s each on 4 vCPUs (AMD EPYC), summing to 25 s.", "Its runs, timed or not, include those on the perfect crystal, and any on an element, but not those behind its hull of competing phases."]}}